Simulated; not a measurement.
{"formula": "La4S7", "space_group": "I-42m", "property": "relaxed structure and formation energy", "method": {"name": "r²SCAN", "program": "dft", "known_error": "On compounds other than oxides and halides in our tests, it missed measured formation enthalpies by 0.06 eV per atom and volumes by 1.6% on average. Its competing phases and elements may have used one too. Put on one zero, their energies agreed within 0.13 meV per atom in nine of ten, but about one magnetic run in fifty ended in another state."}, "notes": ["A learned potential took the relaxation's first steps, and DFT finished it. No distortion of lower symmetry was looked for, except any that an order of spins or orbitals brings, so the crystal may be unstable against one.", "The hull is built from a list of measured and predicted phases of these elements, in the same method. Most of those were relaxed by a learned potential and then loosely by DFT, which in a few left the potential's cell as it was.", "The states at the Fermi level are averaged over about 0.1 eV.", "A label such as S1 counts that element's sites, in the structure's order.", "The formation energy is relative to double hcp La and orthorhombic S₈.", "Our list of phases has no other structure of this formula, so none was compared.", "The relaxed crystal is itself among the listed phases, one from the Materials Project."], "structure": {"cell": {"a": 5.756, "c": 16.276}, "sites": [["La", "8i", 0.2451, 0.2451, 0.1362], ["S", "2a", 0, 0, 0], ["S", "4c", 0, 0.5, 0], ["S", "8i", 0.2419, 0.2419, 0.319]], "relaxed_in": "r²SCAN", "before_relaxation": {"source": "a calculated one from the Alexandria database", "space_group": "I-42m", "cell": {"a": 5.746, "c": 16.262}, "sites": [["La", "8i", 0.2453, 0.2453, 0.1363], ["S", "2a", 0, 0, 0], ["S", "4c", 0, 0.5, 0], ["S", "8i", 0.2418, 0.2418, 0.3193]]}}, "values": {"formation_energy_eV_per_atom": -2.242, "energy_above_hull_meV_per_atom": 75, "cohesive_energy_eV_per_atom": 5.55, "band_gap_eV": 0.0, "states_at_fermi_level_per_eV_per_atom": 0.09, "unenhanced_sommerfeld_coefficient_mJ_per_K2_per_mol_of_atoms": 0.21, "density_g_per_cm3": 4.8, "volume_Å3_per_atom": 24.51, "magnetic_order": "none", "dimensions_of_bonding": 3, "is_polar": false, "nearest_neighbours_Å": {"S–S": 2.88, "La–S": 2.95}, "neighbours": {"La": "8 S at 2.95 to 3.01 Å", "S1": "4 S at 2.88 Å and 4 La at 2.98 Å", "S2": "2 S at 2.88 Å and 4 La at 3.01 Å", "S3": "5 La (2 at 2.95, 1 at 2.98 and 2 at 2.99 Å)"}, "shortest_distances_of_other_pairs_Å": {"La–La": 3.99}, "lowest_mixture_of_other_formulas": [{"formula": "La10S19", "space_group": "P4_2/n", "share_of_atoms": 0.659, "formation_energy_eV_per_atom": -2.214, "structure_is_from": "the Materials Project"}, {"formula": "La2S3", "space_group": "Pnma", "share_of_atoms": 0.341, "formation_energy_eV_per_atom": -2.517, "structure_is_from": "the Materials Project"}], "energy_above_that_mixture_meV_per_atom": 75}, "notes_on_the_results": {"notes": ["Through its 8 S, La shares faces with 3 La, edges with 7 La, and corners with 6 La.", "Weak moments appear on a coarse mesh of k-points, but not on the finest."]}, "run_times": {"relaxation_and_ground_state": ["The learned potential PET-MAD, first guess at the structure, which DFT may not use (11 atoms): 9 s on 4 vCPUs (AMD EPYC).", "r²SCAN single point, 5 runs (11 atoms): from 13 s (147 k-points, light settings) to 26 s (392 k-points) on 4 vCPUs (AMD EPYC), summing to 94 s.", "r²SCAN single point, 2 runs (11 atoms, 392 k-points, spin-polarised): 10 to 18 s each on 16 vCPUs (AMD EPYC).", "r²SCAN relaxation, 2 runs (11 atoms, 147 k-points, spin-polarised, 5 steps): 18 s each on 16 vCPUs (AMD EPYC).", "r²SCAN single point with band energies (11 atoms, 200 k-points, bands at 87 k-points): 12 s on 16 vCPUs (AMD EPYC).", "Together these used 27 vCPU-minutes."]}}